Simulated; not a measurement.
{"formula": "Sc3Ni8Sn", "space_group": "P3m1", "property": "electric field gradients and quadrupole couplings", "method": {"name": "r²SCAN", "program": "our DFT code", "known_error": "In our tests on 74 crystals, none a known magnet or with a U, 83 quadrupole couplings lay typically 10% from the measured ones, but small ones can be far off, and in four salts with nearly degenerate d orbitals Fe's Mössbauer splittings were mostly 1.6 to 3 times too large."}, "notes": ["The gradients are for atoms at rest. Vzz is the tensor's principal value of largest size. A coupling is the size of eQVzz/h, for the isotope's tabulated quadrupole moment Q (Stone, IAEA, INDC(NDS)-0833, 2021). A site's number counts its element's sites in the structure's order.", "Spin–orbit coupling is left out, which can move the gradients at and beside Sn. In our tests it moved some heavy elements' by next to nothing, and Bi's in Bi₂Se₃ by over half.", "The gradient at Ni1, Ni2, Ni3 and Ni4 is less sure than the known error says. In our repeats of gradients over 0.3 × 10²¹ V/m² that passed our other checks, our DFT code's and VASP's sizes differed by over a quarter at 17 of 48 sites of Ni and 12 of 44 of Ir, against 4% of all others.", "The gradients are those of the magnetic state, whose order, uneven filling of the orbitals or slight distortion can give a site a gradient or an asymmetry that the structure's symmetry forbids. Where it makes a site's atoms differ, the largest is given. An NQR line leaves out the hyperfine field of that order, which would split it."], "caution": "Some of these results are doubtful; see the notes after them.", "values": {"sites": {"Sc1": {"Vzz_1e21_V_per_m2": 0.04}, "Sc2": {"Vzz_1e21_V_per_m2": -0.43, "asymmetry": 0.0, "Vzz_axis": "along c (towards a neighbouring Sc)", "isotope": "45Sc", "quadrupole_coupling_size_MHz": 2.31, "highest_NQR_line_MHz": 0.495}, "Sc3": {"Vzz_1e21_V_per_m2": 0.19, "asymmetry": 0.0, "Vzz_axis": "along c (towards a neighbouring Sn)", "isotope": "45Sc", "quadrupole_coupling_size_MHz": 1.01, "highest_NQR_line_MHz": 0.216}, "Ni1": {"Vzz_1e21_V_per_m2": -1.58, "asymmetry": 0.0, "isotope": "61Ni", "quadrupole_coupling_size_MHz": 6.19, "highest_NQR_line_MHz": 3.09}, "Ni2": {"Vzz_1e21_V_per_m2": -1.5, "asymmetry": 0.0, "isotope": "61Ni", "quadrupole_coupling_size_MHz": 5.89, "highest_NQR_line_MHz": 2.94}, "Ni3": {"Vzz_1e21_V_per_m2": -4.43, "asymmetry": 0.29, "isotope": "61Ni", "quadrupole_coupling_size_MHz": 17.4, "highest_NQR_line_MHz": 8.8}, "Ni4": {"Vzz_1e21_V_per_m2": -4.39, "asymmetry": 0.27, "isotope": "61Ni", "quadrupole_coupling_size_MHz": 17.2, "highest_NQR_line_MHz": 8.69}, "Sn": {"Vzz_1e21_V_per_m2": -1.73, "asymmetry": 0.0}}}, "structure": {"cell": {"a": 4.854, "c": 7.894}, "sites": [["Sc", "1a", 0, 0, 0], ["Sc", "1a", 0, 0, 0.3782], ["Sc", "1b", "1/3", "2/3", 0.52], ["Ni", "1c", "2/3", "1/3", 0.4369], ["Ni", "1c", "2/3", "1/3", 0.9415], ["Ni", "3d", 0.499, 0.501, 0.1935], ["Ni", "3d", 0.8336, 0.1664, 0.6892], ["Sn", "1b", "1/3", "2/3", 0.8885]], "relaxed_in": "r²SCAN", "starting_structure": "a calculated one from the Alexandria database"}, "ground_state": {"method": "r²SCAN", "program": "our DFT code", "energy_above_hull_meV_per_atom": 23, "magnetic_order": "antiferromagnetic", "kind_of_order_is_decided_in_this_method": false}, "notes_on_the_results": {"notes": ["At Ni1, Ni2, Ni3, Ni4 and Sn, a coarser mesh of k-points may change the gradient by up to a quarter, or by 0.04 × 10²¹ V/m² where it is small.", "At Sc1 the asymmetry comes out as 0.00, with Vzz along c (towards a neighbouring Sc), and 45Sc's coupling and highest NQR line as 0.19 and 0.041 MHz. Only Vzz is given as a value, and it shows only that the gradient is near zero, since in a metal so small a one may be mostly the k-mesh's noise.", "The remaining notes are on the crystal's structure and ground state.", "Another structure of this formula, one from Alexandria in space group R3m, lies 12 meV per atom below the crystal.", "The magnetic order is undecided, since the lowest states are too close to rank with confidence. DFT often gives a metal weak moments that the real one lacks, so this one's may not be real."]}, "run_times": {"this_property": ["Our DFT code, r²SCAN single point with electric field gradients, 2 runs (24 atoms, spin-polarised): 3.8 min (400 k-points) and 4.6 min (676 k-points) on 16 vCPUs (Intel Xeon)."]}}